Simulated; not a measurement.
{"formula": "NaN3", "space_group": "R-3m", "property": "electronic permittivity and Born charges", "method": {"name": "HSE06 perturbation theory, with the ions held, on the structure from r²SCAN", "program": "dft", "known_error": "In our tests of HSE06 on 19 crystals without moments, the electronic permittivity was typically 2% from the measured one, and at worst 35% too low."}, "notes": ["The indices and the reflectance, at normal incidence, hold well below the gap and above the vibrations, and the polarisability is by Clausius and Mossotti's relation. A single permittivity is a mean over directions, and the single index and the reflectance follow from the mean electronic permittivity. The principal indices are listed lowest first, and the birefringence is their spread.", "Tensors have x along a and y in the plane of a and b, and a Born tensor is that of the atom at its site's listed position, with a row for each direction of the field. An element's sites are numbered in the structure's order.", "The structure's stability wasn't tested in HSE06.", "The remaining notes are on the crystal's structure and ground state.", "r²SCAN makes azides too stable beside N₂. So an azide can seem stable though the real one would release energy by giving off N₂.", "The gap in r²SCAN is typically 20 to 30% too narrow, by our tests."], "values": {"electronic_permittivity": 2.27, "refractive_index": 1.51, "principal_refractive_indices": [1.357, 1.357, 1.77], "birefringence": 0.413, "reflectance_below_the_gap": 0.041, "electronic_polarisability_Å3_per_formula_unit": 4.08, "electronic_permittivity_tensor": [[1.84, 0, 0], [0, 1.84, 0], [0, 0, 3.13]], "born_charges_e": [{"site": "Na", "mean": 1.22, "tensor": [[1.04, 0, 0], [0, 1.04, 0], [0, 0, 1.58]]}, {"site": "N1", "mean": 1.09, "tensor": [[0.01, 0, 0], [0, 0.01, 0], [0, 0, 3.25]]}, {"site": "N2", "mean": -1.16, "tensor": [[-0.53, 0, 0], [0, -0.53, 0], [0, 0, -2.42]]}]}, "measured": ["Measured: electronic permittivity 2.2.", "Measured: refractive index 1.38 (in the basal plane).", "Measured: size of the birefringence 0.36 (at 589 nm)."], "structure": {"cell": {"a": 3.61, "c": 15.251}, "sites": [["Na", "3a", 0, 0, 0], ["N", "3b", 0, 0, 0.5], ["N", "6c", 0, 0, 0.4231]], "relaxed_in": "r²SCAN", "starting_structure": "a measured one from the Crystallography Open Database"}, "ground_state": {"method": "r²SCAN", "program": "dft", "energy_above_hull_meV_per_atom": 0, "magnetic_order": "none"}, "run_times": {"this_property": ["HSE06 single point (4 atoms, 49 k-points): 3 s on 16 vCPUs (AMD EPYC).", "HSE06 DFPT permittivity and Born charges with their ground state (4 atoms, 49 k-points, further k-points of its own for the field's response): 13 s on 16 vCPUs (Intel Xeon).", "Together these used 4.3 vCPU-minutes."]}}